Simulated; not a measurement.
{"formula": "Mo2O2(PO4)(P2O7)", "space_group": "P-1", "property": "relaxed structure and formation energy", "method": {"name": "r²SCAN+U (U = 2.7 eV on Mo)", "program": "dft", "known_error": "On oxides and halides with a U in our tests, it missed measured formation enthalpies by 0.03 eV per atom and volumes by 1% on average. Its competing phases and elements may have used any of our builds. Put on one zero, their energies agreed within 0.13 meV per atom in nine of ten, but about one magnetic run in fifty ended in another state."}, "notes": ["DFT took every step of the relaxation. No distortion of lower symmetry was looked for, except any that an order of spins or orbitals brings, so the crystal may be unstable against one.", "The hull is built from a list of measured and predicted phases of these elements, in the same method. Most of those were relaxed by a learned potential and then loosely by DFT, which in a few left the potential's cell as it was.", "The energies of the metals with a U, and of O₂, F₂ and Cl₂, each have a shift that is fitted to measured formation enthalpies.", "A label such as Mo1 counts that element's sites, in the structure's order.", "The formation energy is relative to Mo's fitted energy, black P (measured enthalpies usually start from red P or else from white P, which lies higher) and O₂'s fitted energy.", "The gap in r²SCAN+U may be too narrow, but a U on Mo or W can also open a gap in a crystal that is really a metal.", "r²SCAN+U can choose the wrong magnetic order, or give one to a crystal that really has none.", "A U can give moments to a compound with one d electron that really has none, as it does the metal SrVO₃, and VO₂, whose ions really pair."], "caution": "Some of these results are doubtful; see the notes after them.", "values": {"formation_energy_eV_per_atom": -2.226, "energy_above_hull_meV_per_atom": 0, "band_gap_eV": 0.79, "gap_is_direct": false, "least_direct_gap_eV": 0.86, "density_g_per_cm3": 3.13, "volume_Å3_per_atom": 14.52, "magnetic_order": "ferromagnetic", "kind_of_order_is_decided_in_this_method": false, "net_moment_μB_per_formula_unit": 1.0, "dimensions_of_bonding": 3, "is_polar": false, "nearest_neighbours_Å": {"P–O": 1.49, "Mo–O": 1.66}, "neighbours": {"Mo1": "6 O (1 at 1.66 and 5 at 1.93 to 2.12 Å) [MoO₆ octahedron, uneven bonds, angles 81 to 100°]", "Mo2": "6 O (1 at 1.66 and 5 at 2.00 to 2.20 Å) [MoO₆ octahedron, uneven bonds, angles 80 to 101°]", "P1, P2 and P3": "4 O at 1.49 to 1.60 Å", "O1, O2, O6, O7, O9 and O12": "1 P at 1.49 to 1.52 Å and 1 Mo at 2.00 to 2.20 Å (P–O–Mo 132 to 154°)", "O3, O5, O8 and O13": "1 P at 1.53 to 1.56 Å and 1 Mo at 1.93 to 1.95 Å (P–O–Mo 143 to 178°)", "O4 and O11": "1 Mo at 1.66 Å", "O10": "2 P at 1.60 Å (126° apart)"}, "lowest_mixture_of_other_formulas": [{"formula": "Mo2P4O15", "space_group": "P2_1/c", "share_of_atoms": 0.583, "formation_energy_eV_per_atom": -2.276, "structure_is_from": "the Materials Project"}, {"formula": "Mo2O3(PO4)2", "space_group": "Pnma", "share_of_atoms": 0.417, "formation_energy_eV_per_atom": -2.151, "structure_is_by_analogy": true}], "energy_above_that_mixture_meV_per_atom": -2}, "structure": {"cell": {"a": 6.343, "b": 6.905, "c": 12.435, "alpha": 81.47, "beta": 87.13, "gamma": 76.01}, "sites": [["Mo", "2i", 0.1939, 0.1721, 0.128], ["Mo", "2i", 0.2411, 0.1864, 0.6212], ["P", "2i", 0.1345, 0.3778, 0.3543], ["P", "2i", 0.2621, 0.9914, 0.8786], ["P", "2i", 0.2769, 0.7446, 0.3141], ["O", "2i", 0.0787, 0.8109, 0.3856], ["O", "2i", 0.0949, 0.5038, 0.6383], ["O", "2i", 0.105, 0.8526, 0.8756], ["O", "2i", 0.1413, 0.4178, 0.0832], ["O", "2i", 0.1614, 0.2131, 0.2783], ["O", "2i", 0.2193, 0.1679, 0.7892], ["O", "2i", 0.2413, 0.2767, 0.46], ["O", "2i", 0.2365, 0.0669, 0.9895], ["O", "2i", 0.2696, 0.8669, 0.2021], ["O", "2i", 0.282, 0.5195, 0.2936], ["O", "2i", 0.3296, 0.9389, 0.6251], ["O", "2i", 0.479, 0.7299, 0.377], ["O", "2i", 0.4925, 0.8546, 0.8717]], "relaxed_in": "r²SCAN+U (U = 2.7 eV on Mo)", "before_relaxation": {"source": "a calculated one from the Alexandria database", "space_group": "P-1", "cell": {"a": 6.433, "b": 7.138, "c": 12.458, "alpha": 81.46, "beta": 87.23, "gamma": 77.46}, "sites": [["Mo", "2i", 0.2006, 0.1713, 0.126], ["Mo", "2i", 0.2369, 0.1974, 0.6176], ["P", "2i", 0.1301, 0.3923, 0.3486], ["P", "2i", 0.2624, 0.9844, 0.878], ["P", "2i", 0.2759, 0.7482, 0.314], ["O", "2i", 0.0829, 0.8043, 0.3885], ["O", "2i", 0.0983, 0.4992, 0.6462], ["O", "2i", 0.101, 0.8504, 0.8781], ["O", "2i", 0.1575, 0.4093, 0.0726], ["O", "2i", 0.1601, 0.2267, 0.2759], ["O", "2i", 0.2222, 0.1551, 0.7878], ["O", "2i", 0.2355, 0.305, 0.456], ["O", "2i", 0.2445, 0.0591, 0.9891], ["O", "2i", 0.2686, 0.8784, 0.2047], ["O", "2i", 0.2737, 0.5345, 0.285], ["O", "2i", 0.3206, 0.9577, 0.6086], ["O", "2i", 0.479, 0.725, 0.3768], ["O", "2i", 0.4862, 0.8504, 0.8704]]}}, "notes_on_the_results": {"notes": ["Another state ties with parallel spins, which are shown by convention.", "The lowest orders that were compared lie within 1 meV per magnetic atom of each other, so in this method the crystal would order only below about 10 K, if at all, unless other pairs of spins couple more strongly.", "Through its 6 O, each Mo shares corners with 5 P. Through their 4 O, P1 and P3 each share corners with 3 Mo and 1 P (P–O–P 126°). Through its 4 O, P2 shares corners with 4 Mo.", "Started from a learned potential's guess instead, DFT ends with 20 of the 36 atoms over 0.15 Å from the places that are given, by up to 0.49 Å for O, in a cell that is strained by up to 3%, and with other spins. That is 49 meV higher for all 36 atoms together, though on another k-mesh.", "Another structure of this formula, one from the Materials Project in space group P2_1/c, lies 1 meV per atom above the crystal, which counts as a tie, and its volume is about 7% larger.", "The relaxed crystal is itself among the listed phases, one from Alexandria.", "The magnetic order is undecided, since the lowest states are too close to rank with confidence.", "The gap depends on the order: in r²SCAN+U and on the same k-points, another state, with opposed spins and no net moment, has a gap that is 0.15 eV wider.", "Occupations of the d shells' natural orbitals, out of 1 for each spin, with U = 2.7 eV on Mo: Mo1, 0.42, 0.40, 0.39, 0.36, 0.32 in both spins; Mo2, majority 0.97, 0.42, 0.38, 0.37, 0.30 and minority 0.39, 0.32, 0.31, 0.29, 0.15.", "The electrons with a U may settle in several states, and this is the lowest that a search found in this cell.", "The band gap is indirect, from the zone-boundary point k = (0, 0.5, 0.5) to a point near k = (0.3, 0.12, 0.38). Both edges of the gap belong to the majority spin. The least direct gap within one spin lies at the zone-boundary point k = (0, 0.5, 0). Here k is in the reciprocal axes of the conventional cell."]}, "run_times": {"relaxation_and_ground_state": ["The learned potential PET-MAD, first guess at the structure, which DFT may not use (36 atoms): 19 s on 4 vCPUs (AMD EPYC).", "r²SCAN+U single point, 58 runs: from 11 s (36 atoms, 12 k-points, spin-polarised, light settings) to 2.0 min (36 atoms, 96 k-points, spin-polarised) on 16 vCPUs (AMD EPYC), summing to 43 min.", "r²SCAN+U search for the lowest filling of the orbitals, 4 runs (36 atoms, 6 k-points, spin-polarised, light settings): 25 s to 4.1 min each on 4 vCPUs (AMD EPYC), summing to 7.5 min.", "r²SCAN+U relaxation, 5 runs (36 atoms): from 35 s (90 k-points, 2 steps) to 5.2 min (90 k-points, spin-polarised, 17 steps) on 16 vCPUs (AMD EPYC), summing to 8.4 min.", "r²SCAN+U single point with band energies, 2 runs (36 atoms, 90 k-points, spin-polarised): 94 s (bands at 53 k-points) and 1.8 min (bands at 172 k-points) on 16 vCPUs (AMD EPYC).", "Together these used 15 vCPU-hours."]}}